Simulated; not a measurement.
{"formula": "BaCoF5", "space_group": "P2_12_12_1", "property": "surface energy and band edges", "of": {"face": "(1 0 0)", "termination": "F, with F (out of CoF) at 0.12 Å, Ba at 0.62 Å, Co (out of CoF) at 0.78 Å and F at 1.16 Å beneath it as cut"}, "method": {"name": "r²SCAN+U (U = 2.3 eV on Co) on a slab", "program": "dft", "known_error": "Magnets with a gap are untested, and on ten faces of other crystals ionisation energies were on average 0.8 eV too low in r²SCAN and 0.4 eV off in HSE06, and up to 1.7 and 1.1 too low. No slab in those tests had a U."}, "notes": ["The slab was started in the crystal's magnetic order, and no other was tried at the face.", "The band edges are the crystal's own, and leave out the face's states in the gap.", "The moments are sizes, for each element's outermost atoms, however deep those lie. Each is within a sphere whose radius is about 0.4 of its atom's shortest bond, so a change in that bond at the face changes the value by that alone.", "The cut isn't flat, but goes round some atoms.", "The cut breaks 12.7 Ba–F (2.64 to 2.77 Å) and 2.5 Co–F (1.96 Å) bonds per nm², for the two new faces together.", "The slab is bare and stoichiometric. A learned potential (PET-OMat) chose its cut and starting positions, from which r²SCAN+U relaxed it, with its middle held. A reconstruction may have been missed.", "The remaining notes are on the crystal's structure and ground state.", "In our tests on five chlorides and bromides, the gap in r²SCAN with a U was up to 1.5 eV too narrow. We have tested no fluoride, whose gap may be several eV too narrow.", "r²SCAN+U can choose the wrong magnetic order, or give one to a crystal that really has none."], "caution": "Some of these results are doubtful; see the notes after them.", "values": {"surface_energy_J_per_m2": 0.54, "ionisation_energy_eV": 8.21, "electron_affinity_eV": 5.56, "gap_at_face_eV": 2.17, "filled_surface_states_above_valence_top_eV": 0.48, "tensile_surface_stress_averaged_over_directions_N_per_m": 0.1, "outer_atoms_move_out_from_slab_middle_A": {"F": 0.2}, "moment_within_spheres_of_topmost_atoms_μB": {"Co": 2.98}, "their_moment_within_spheres_in_the_crystal_μB": {"Co": 3.09}}, "structure": {"cell": {"a": 4.99, "b": 5.618, "c": 14.033}, "sites": [["Ba", "4a", 0.2191, 0.1483, 0.1605], ["Co", "4a", 0.1854, 0.1373, 0.4156], ["F", "4a", 0.011, 0.8705, 0.0047], ["F", "4a", 0.0348, 0.8942, 0.4847], ["F", "4a", 0.1108, 0.6406, 0.1741], ["F", "4a", 0.1574, 0.0886, 0.8289], ["F", "4a", 0.1816, 0.6118, 0.8437]], "relaxed_in": "r²SCAN+U (U = 2.3 eV on Co)", "starting_structure": "a guess, made by putting other elements into another crystal's structure, and relaxing or resizing it with learned potentials", "slab": {"atoms": 140, "thickness_A": 25.0, "surface_cell": {"a": 5.62, "b": 14.03, "gamma": 90.0}}}, "ground_state": {"method": "r²SCAN+U", "program": "dft", "energy_above_hull_meV_per_atom": 0, "magnetic_order": "antiferromagnetic"}, "notes_on_the_results": {"notes": ["A calculation of the band edges in HSE06 failed.", "In the slab's middle, the orbitals that have a U started from the crystal's own filling. Near its faces they went on from a thinner slab's, which had started from that too. The free atoms were slightly shaken. Some or all of the outer Co ions ended in another filling than the crystal's. The outer ions' other fillings weren't searched, and one may lie lower.", "Another cut of this face, which the learned potential puts about as low or lower, wasn't calculated to the end or failed a check.", "The remaining notes are on the crystal's structure and ground state.", "Learned potentials relaxed some other structures of this formula and put them higher, and DFT didn't calculate them, so one may still be lower."]}, "run_times": {"this_property": ["The learned potential PET-OMat, first guess at the structure, which DFT may not use (28 atoms): 9 s on 4 vCPUs (AMD EPYC).", "The learned potential PET-OMat, screening and relaxations of candidate slabs, 4 runs: from 52 s (at most 96 atoms, 1 face) to 7.3 min (at most 200 atoms, 5 faces) on 16 vCPUs, summing to 17 min.", "r²SCAN+U relaxation in a fixed cell, 10 runs (spin-polarised): from 47 s (28 atoms, 12 k-points, cell with vacuum, 7 steps) to 12 min (84 atoms, 6 k-points, cell with vacuum, 12 steps) on 16 vCPUs, summing to 45 min.", "r²SCAN+U single point, 13 runs (spin-polarised): from 25 s (28 atoms, 42 k-points) to 5.0 min (140 atoms, 8 k-points, cell with vacuum) on 16 vCPUs, summing to 20 min.", "r²SCAN+U single point with band energies, 3 runs (spin-polarised, cell with vacuum): from 2.2 min (56 atoms, 20 k-points, bands at 38 k-points) to 12 min (140 atoms, 8 k-points, bands at 22 k-points) on 16 vCPUs (AMD EPYC), summing to 23 min.", "r²SCAN+U single point with band energies (28 atoms, 18 k-points, bands at 1 k-point, spin-polarised): 54 s on 4 vCPUs (Intel Xeon).", "HSE06 single point with band energies (28 atoms, 18 k-points, bands at 2 k-points, spin-polarised): 2.5 min on 16 vCPUs (Intel Xeon).", "HSE06 single point (28 atoms, 9 k-points, spin-polarised, cell with vacuum): 86 min on 16 vCPUs (Intel Xeon).", "HSE06 single point (84 atoms, 2 k-points, spin-polarised, cell with vacuum): 2.1 h on 32 vCPUs (Intel Xeon).", "HSE06 single point, with its SCF unconverged, 3 runs (84 atoms, spin-polarised, cell with vacuum): from 23 min (2 k-points) to 57 min (3 k-points) on 32 vCPUs (Intel Xeon), summing to 1.8 h.", "Together these used 176 vCPU-hours.", "These runs were for 4 cuts of its faces together."]}}